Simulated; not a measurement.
{"formula": "CaCuSn", "space_group": "Imm2", "property": "vacancy", "of": {"defect": "Cu vacancy", "site": ["Cu", "4d", 0, 0.0725, 0.3789], "charge": 0}, "method": {"name": "r²SCAN supercell, relaxed in a fixed cell", "program": "dft", "known_error": "In 25 pure metals the vacancy's energy was 0.3 eV from the measured one on average and up to 1.1 eV off; no alloy or metallic compound was checked, and of magnetic compounds only two oxides, whose O vacancies were 0.3 and 0.9 eV too high."}, "notes": ["It is in a supercell of 72 atoms that repeats every 12.0 Å.", "An element's sites are numbered in the order in which the structure lists them.", "The values leave out spin–orbit coupling."], "caution": "Some of these results are doubtful; see the notes after them.", "structure": {"cell": {"a": 4.574, "b": 22.106, "c": 7.88}, "sites": [["Ca", "2a", 0, 0, 0], ["Ca", "2b", 0, 0.5, 0.0847], ["Ca", "4d", 0, 0.165, 0.083], ["Ca", "4d", 0, 0.3306, 0.0032], ["Cu", "4d", 0, 0.0725, 0.3789], ["Cu", "4d", 0, 0.2301, 0.71], ["Cu", "4d", 0, 0.3958, 0.3775], ["Sn", "4d", 0, 0.0998, 0.7064], ["Sn", "4d", 0, 0.2667, 0.381], ["Sn", "4d", 0, 0.4323, 0.7079]], "relaxed_in": "r²SCAN", "starting_structure": "a calculated one from the Materials Project"}, "values": {"formation_energy_with_its_atom_put_in_its_element_eV": 0.62, "the_same_with_no_atom_moved_eV": 0.68, "element_as": "fcc Cu (space group Fm-3m)", "change_of_net_moment_muB": 0.0}, "ground_state": {"method": "r²SCAN", "program": "dft", "energy_above_hull_meV_per_atom": 4, "magnetic_order": "none"}, "notes_on_the_results": {"notes": ["Of the sites that DFT relaxed, the cheapest is Cu1.", "Relaxing moves the nearest atoms: 3 Sn by 0.06 Å outwards on average; 1 Ca by 0.06 Å inwards.", "A learned potential (PET-OMat) gave DFT its first guesses, and found no other low minimum by pushing the atoms around this vacancy. Also relaxed: Cu2, 0.16 eV higher (its largest move is Sn's 0.24 Å); Cu3, 0.22 eV higher (its largest move is Sn's 0.19 Å). That comparison is only on the relaxation's coarser k-points.", "The crystal lies above a mixture that has elemental Cu, so Cu's chemical potential in it may be above the element's, which would raise the energy by as much."]}, "run_times": {"this_property": ["The learned potential PET-OMat, relaxations of a supercell with a vacancy (71 atoms, 3 defect positions): 45 s on 16 vCPUs (Intel Xeon).", "r²SCAN relaxation in a fixed cell, 4 runs (18 k-points): from 3.1 min (72 atoms, 4 steps) to 3.7 min (71 atoms, 5 steps) on 16 vCPUs (Intel Xeon), summing to 13 min.", "r²SCAN single point, 11 runs: from 2.0 min (71 atoms, 18 k-points) to 13 min (71 atoms, 100 k-points) on 16 vCPUs (Intel Xeon), summing to 56 min.", "r²SCAN single point (18 atoms, 72 k-points): 93 s on 4 vCPUs (Intel Xeon).", "Together these used 19 vCPU-hours.", "Its runs, timed or not, include those on the perfect crystal, but not any shared ones behind its element's energy."]}}